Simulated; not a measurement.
{"material": "amorphous SiO₂/largely crystalline HfO₂ with an oxide layer of 50% Lu and 50% Mo", "family": "dipole layers between amorphous silica and largely crystalline hafnia", "design": {"dopant": "Lu", "codopant": "Mo", "share": 50}, "added_cations_1e14_per_cm2": {"Lu": 3.63, "Mo": 3.63}, "method": "Learned potentials made this structure. NEP89 quenched the two films, and PET-MAD relaxed them, and then, with every mass set to 25 u, melted the middle of the stack at 5000 K, held it at 3200 K for 4.5 ps, cooled it to 1400 K in 9 ps and then to 100 K, and relaxed it. r²SCAN at 500 eV (PAW, Γ point, dipole correction) then relaxed it for up to 12 steps, towards 0.12 eV/Å. Atoms tagged 0 stayed where the potentials put them, and those tagged 2 moved as one body. The undoped stacks' and crystalline oxides' values were calculated beforehand in the DFT code, with the same PAW files. A threshold shift is the vacuum step of a blank, which is the same stack with a layer of HfO₂, less this stack's.", "check_against_measurements": "This method missed its check: for six elements, differences between mean shifts were 0.32 V off, where 0.25 was allowed and predicting no change gives 0.44. That supports a large change's direction, and not its size. The other quantities are unchecked. No measured shift was compared for Lu. No measured shift was compared for Mo.", "limits": "There is no silicon channel, gate metal or fixed charge, and the layer was put at the interface by hand. The potentials have no explicit long-range electrostatics. PET-MAD's energies favour large dipoles more than r²SCAN's do, so it probably exaggerates differences between layers. The slab's free faces can set its gap. The melt's height is fixed by an assumed volume for each oxide, which the added thickness mostly repeats.", "note": "This is one small glass. Its step scatters from glass to glass by 0.6 to 1.2 V, depending on the layer, so only the mean of many is a prediction. A state's shares are as the DFT code divides it among the atoms, and another division would give other shares.", "zero_of_the_shifts": "The blank only adds HfO₂ to HfO₂, which should shift nothing, yet its vacuum step lies 0.26 ± 0.05 V from that of the stack with no layer, for an unknown cause. So the zero of these shifts is unsure by about that much, and those from the blank were mostly more negative than the measured ones. This layer's mean shift is negative from the blank and positive from the stack with no layer, so the calculation doesn't show which way it moves a threshold.", "threshold_shift_of_all_cells_V": {"mean": -0.122, "standard_error": 0.081, "cells": 127, "mean_from_the_stack_with_no_layer": 0.147}, "r2SCAN": {"vacuum_step_hafnia_less_silica_eV": -0.467, "slab_gap_eV": 2.179, "highest_filled_state_shares": {"Si": 0.0, "O": 0.89, "Hf": 0.04, "Mo": 0.0, "Lu": 0.07}, "lowest_empty_state_shares": {"Si": 0.0, "O": 0.37, "Hf": 0.03, "Mo": 0.59, "Lu": 0.0}, "threshold_shift_V": -1.615, "largest_force_left_eV_per_angstrom": 0.063, "dopants": {"Lu": {"effective_coordination_number": 3.97, "oxygen_bond_angstrom": 2.121, "share_of_its_oxygens_on_Si": 0.47, "share_of_its_oxygens_on_Hf": 0.12}, "Mo": {"effective_coordination_number": 3.99, "oxygen_bond_angstrom": 1.785, "share_of_its_oxygens_on_Si": 0.06, "share_of_its_oxygens_on_Hf": 0.47}}, "Si_O_Si_bridges": 44, "oxygens_on_one_Si": 8, "O_O_bonds": 0}, "structure_from_the_learned_potentials": {"cell_angstrom": [10.5, 10.5, 30.0], "elements": "Si Si Si O O Si O Si O O O O O Si O Si O Si O O O Si O O Si O O O O O Si Si Si O Si Si O Si O O O O Si O Si O O O O O Si Si O O O Si Si O O O Si O O Si O O O O O O O O Hf O O O Hf O O O O O O O O O O O Hf Hf O O O O Hf O Hf Hf Hf Hf Hf O O O O Hf O Hf O Hf Hf O O O O Hf O O Hf O Hf Hf Hf O O Hf Hf O Hf Hf O O O O Hf O O O O O O O O O O Mo O Lu O Lu O O O O Lu O Mo O Mo Mo O O Lu O O O O O O O", "tags": "10000010011110101010001000001111110011000001101000111111111011110110100012221221221222211111122111212121121212221121112221122111221221211122122111111111111111111111111111", "positions_angstrom": [[4.316, 6.739, 13.267], [4.351, 6.326, 8.861], [2.448, 8.462, 8.012], [2.838, 4.144, 6.172], [7.627, 9.33, 5.314], [5.653, 1.527, 7.761], [5.022, 0.872, 9.103], [7.677, 0.293, 6.008], [6.146, 0.677, 6.442], [4.446, 6.198, 14.733], [5.664, 6.828, 12.434], [4.024, 6.113, 10.404], [3.506, 8.168, 13.071], [7.079, 5.138, 6.114], [9.174, 2.071, 12.296], [1.261, 4.443, 6.422], [2.278, 4.221, 10.443], [0.442, 7.311, 6.362], [4.285, 9.536, 10.88], [1.574, 8.473, 6.628], [0.241, 3.421, 5.62], [9.214, 2.897, 5.937], [10.482, 4.466, 12.728], [8.537, 1.519, 5.278], [8.112, 7.9, 5.944], [5.745, 7.101, 8.702], [7.882, 7.853, 7.565], [10.353, 6.924, 7.813], [10.33, 3.51, 10.313], [7.064, 4.234, 12.393], [0.119, 7.46, 9.311], [9.688, 9.113, 11.474], [6.048, 3.036, 12.245], [0.483, 6.082, 10.186], [7.291, 6.694, 8.554], [4.309, 4.074, 6.85], [6.726, 1.761, 11.43], [5.55, 0.793, 14.336], [3.362, 9.729, 8.36], [4.557, 2.524, 7.162], [8.149, 4.062, 5.552], [8.451, 0.153, 7.426], [8.473, 1.536, 8.295], [9.607, 8.54, 9.949], [3.797, 0.02, 9.68], [7.405, 5.312, 7.706], [1.496, 8.316, 9.309], [3.285, 7.091, 7.926], [7.002, 2.208, 8.364], [9.685, 7.836, 5.51], [4.038, 9.588, 12.487], [10.41, 3.094, 11.907], [7.891, 6.48, 10.029], [4.635, 3.625, 11.568], [9.75, 7.728, 12.333], [8.229, 1.164, 11.301], [1.705, 0.667, 11.672], [8.872, 1.206, 9.82], [0.514, 10.062, 11.65], [4.376, 4.826, 8.285], [3.568, 4.8, 11.232], [8.406, 10.104, 11.793], [1.206, 2.125, 12.137], [0.886, 4.537, 9.646], [0.984, 4.418, 8.041], [2.497, 0.821, 10.252], [2.823, 0.158, 12.744], [9.368, 2.627, 7.535], [6.805, 0.537, 15.356], [7.318, 6.586, 5.38], [1.026, 5.926, 5.784], [5.529, 4.662, 5.924], [1.31, 9.956, 20.573], [3.786, 6.437, 22.9], [6.273, 1.19, 24.659], [3.786, 9.936, 22.902], [6.512, 2.958, 20.506], [6.315, 6.437, 22.702], [1.068, 6.433, 22.723], [5.231, 4.696, 21.058], [6.272, 4.688, 24.656], [3.474, 1.183, 24.72], [5.14, 1.108, 20.913], [8.713, 8.184, 24.722], [1.028, 4.683, 24.679], [6.273, 8.193, 24.652], [9.042, 2.93, 22.908], [0.518, 6.955, 14.718], [6.537, 9.916, 20.65], [3.867, 8.138, 19.55], [5.202, 8.219, 21.123], [10.403, 4.713, 21.068], [10.393, 2.95, 19.151], [6.315, 9.944, 22.698], [2.325, 6.434, 24.303], [9.041, 1.55, 17.039], [1.321, 6.473, 20.624], [9.257, 8.059, 19.15], [10.16, 1.181, 23.202], [9.285, 1.23, 19.175], [7.566, 9.935, 24.287], [2.443, 8.237, 21.002], [1.07, 9.935, 22.722], [7.877, 9.906, 18.122], [2.854, 3.112, 15.052], [2.324, 2.932, 24.302], [5.155, 0.924, 17.556], [10.157, 4.681, 23.205], [5.133, 3.03, 19.134], [7.566, 6.434, 24.289], [2.324, 9.934, 24.303], [9.042, 9.932, 22.906], [10.405, 8.185, 20.967], [2.416, 4.742, 20.844], [6.317, 2.933, 22.7], [9.205, 4.744, 19.376], [8.636, 2.981, 15.014], [7.766, 8.351, 20.554], [7.565, 2.931, 24.289], [3.473, 8.184, 24.719], [4.904, 4.686, 23.183], [3.859, 4.783, 19.29], [6.593, 6.408, 20.559], [1.07, 2.928, 22.72], [3.788, 2.935, 22.904], [3.774, 1.374, 19.243], [1.307, 2.983, 20.621], [5.187, 6.49, 19.19], [4.903, 8.188, 23.181], [4.905, 1.186, 23.182], [2.9, 9.908, 19.116], [1.029, 8.185, 24.68], [8.712, 4.681, 24.72], [7.721, 4.606, 20.776], [10.158, 8.184, 23.205], [7.89, 3.035, 18.742], [10.382, 1.157, 21.016], [10.475, 6.409, 19.097], [1.029, 1.186, 24.68], [8.715, 1.18, 24.721], [9.181, 4.688, 17.144], [9.043, 6.433, 22.91], [3.472, 4.685, 24.718], [5.518, 9.411, 18.955], [2.396, 1.204, 20.804], [8.177, 3.328, 16.707], [9.284, 7.731, 16.948], [4.562, 4.408, 15.687], [5.671, 8.726, 16.399], [9.194, 0.919, 15.033], [2.438, 1.341, 17.208], [5.6, 2.31, 13.688], [4.101, 0.636, 15.11], [9.244, 9.319, 14.69], [0.866, 6.305, 12.746], [8.193, 6.651, 14.385], [9.413, 7.623, 15.194], [0.878, 0.967, 14.927], [6.258, 10.058, 17.264], [2.49, 1.466, 15.508], [3.09, 5.635, 12.598], [2.656, 3.007, 19.109], [7.584, 6.221, 12.124], [7.981, 6.4, 19.051], [5.394, 10.147, 13.19], [3.734, 4.807, 17.368], [2.676, 6.598, 19.101], [6.504, 3.785, 16.431], [10.349, 9.947, 19.036], [7.688, 1.096, 20.426]]}, "structure_after_r2SCAN": {"cell_angstrom": [10.5, 10.5, 30.0], "elements": "Si Si Si O O Si O Si O O O O O Si O Si O Si O O O Si O O Si O O O O O Si Si Si O Si Si O Si O O O O Si O Si O O O O O Si Si O O O Si Si O O O Si O O Si O O O O O O O O Hf O O O Hf O O O O O O O O O O O Hf Hf O O O O Hf O Hf Hf Hf Hf Hf O O O O Hf O Hf O Hf Hf O O O O Hf O O Hf O Hf Hf Hf O O Hf Hf O Hf Hf O O O O Hf O O O O O O O O O O Mo O Lu O Lu O O O O Lu O Mo O Mo Mo O O Lu O O O O O O O", "tags": "10000010011110101010001000001111110011000001101000111111111011110110100012221221221222211111122111212121121212221121112221122111221221211122122111111111111111111111111111", "positions_angstrom": [[4.277, 6.783, 13.24], [4.351, 6.326, 8.861], [2.448, 8.462, 8.012], [2.838, 4.144, 6.172], [7.627, 9.33, 5.314], [5.653, 1.527, 7.761], [5.02, 0.878, 9.096], [7.677, 0.293, 6.008], [6.146, 0.677, 6.442], [4.362, 6.336, 14.737], [5.631, 6.839, 12.42], [3.978, 6.147, 10.394], [3.434, 8.182, 12.993], [7.079, 5.138, 6.114], [9.145, 2.106, 12.285], [1.261, 4.443, 6.422], [2.261, 4.232, 10.43], [0.442, 7.311, 6.362], [4.271, 9.575, 10.873], [1.574, 8.473, 6.628], [0.241, 3.421, 5.62], [9.214, 2.897, 5.937], [10.45, 4.509, 12.724], [8.537, 1.519, 5.278], [8.112, 7.9, 5.944], [5.745, 7.101, 8.702], [7.882, 7.853, 7.565], [10.353, 6.924, 7.813], [10.297, 3.541, 10.307], [7.049, 4.261, 12.338], [0.109, 7.47, 9.311], [9.68, 9.155, 11.431], [6.024, 3.07, 12.19], [0.467, 6.095, 10.18], [7.291, 6.694, 8.554], [4.309, 4.074, 6.85], [6.714, 1.786, 11.396], [5.413, 0.892, 14.313], [3.362, 9.729, 8.36], [4.557, 2.524, 7.162], [8.149, 4.062, 5.552], [8.451, 0.153, 7.426], [8.473, 1.536, 8.295], [9.597, 8.573, 9.909], [3.782, 0.044, 9.669], [7.405, 5.312, 7.706], [1.497, 8.311, 9.309], [3.285, 7.091, 7.926], [7.002, 2.208, 8.364], [9.685, 7.836, 5.51], [3.977, 9.622, 12.468], [10.378, 3.133, 11.903], [7.905, 6.494, 10.019], [4.631, 3.658, 11.487], [9.792, 7.788, 12.305], [8.216, 1.185, 11.288], [1.674, 0.719, 11.623], [8.884, 1.223, 9.816], [0.48, 10.131, 11.566], [4.376, 4.826, 8.285], [3.545, 4.822, 11.212], [8.383, 10.121, 11.759], [1.185, 2.175, 12.104], [0.868, 4.556, 9.646], [0.984, 4.418, 8.041], [2.488, 0.869, 10.214], [2.755, 0.179, 12.708], [9.368, 2.627, 7.535], [6.648, 0.669, 15.348], [7.318, 6.586, 5.38], [1.026, 5.926, 5.784], [5.529, 4.662, 5.924], [1.009, 10.157, 20.533], [3.45, 6.642, 22.853], [5.938, 1.396, 24.612], [3.45, 10.141, 22.854], [6.193, 3.154, 20.464], [5.98, 6.642, 22.655], [0.733, 6.638, 22.676], [4.903, 4.902, 21.0], [5.937, 4.893, 24.609], [3.138, 1.388, 24.673], [4.816, 1.298, 20.86], [8.377, 8.39, 24.675], [0.692, 4.888, 24.632], [5.938, 8.398, 24.605], [8.707, 3.135, 22.86], [0.413, 7.031, 14.765], [6.203, 10.12, 20.627], [3.536, 8.326, 19.495], [4.869, 8.42, 21.072], [10.074, 4.923, 21.013], [10.077, 3.152, 19.113], [5.979, 10.149, 22.651], [1.989, 6.639, 24.256], [8.833, 1.715, 17.029], [0.995, 6.663, 20.58], [8.947, 8.27, 19.131], [9.825, 1.387, 23.155], [8.982, 1.427, 19.157], [7.23, 10.14, 24.24], [2.12, 8.431, 20.946], [0.734, 10.14, 22.674], [7.613, 10.064, 18.089], [2.616, 3.293, 14.955], [1.989, 3.137, 24.255], [4.92, 1.113, 17.532], [9.822, 4.886, 23.158], [4.826, 3.226, 19.088], [7.23, 6.64, 24.242], [1.989, 10.139, 24.256], [8.707, 10.138, 22.858], [10.079, 8.385, 20.926], [2.096, 4.936, 20.805], [5.982, 3.138, 22.652], [8.885, 4.957, 19.316], [8.467, 3.105, 14.99], [7.441, 8.573, 20.51], [7.23, 3.136, 24.241], [3.137, 8.389, 24.672], [4.568, 4.891, 23.136], [3.537, 4.98, 19.248], [6.264, 6.619, 20.508], [0.734, 3.133, 22.673], [3.453, 3.14, 22.856], [3.463, 1.582, 19.186], [0.987, 3.184, 20.577], [4.874, 6.691, 19.132], [4.568, 8.393, 23.134], [4.57, 1.391, 23.135], [2.596, 10.108, 19.061], [0.693, 8.39, 24.632], [8.376, 4.886, 24.673], [7.391, 4.801, 20.7], [9.823, 8.389, 23.158], [7.595, 3.21, 18.668], [10.068, 1.362, 20.972], [10.158, 6.613, 19.049], [0.694, 1.391, 24.632], [8.38, 1.386, 24.674], [8.894, 4.891, 17.088], [8.707, 6.639, 22.863], [3.136, 4.891, 24.67], [5.221, 9.56, 18.906], [2.087, 1.406, 20.749], [7.952, 3.482, 16.67], [9.071, 7.899, 16.894], [4.341, 4.518, 15.676], [5.409, 8.917, 16.323], [8.996, 1.043, 15.053], [2.248, 1.544, 17.126], [5.514, 2.37, 13.603], [3.94, 0.841, 15.046], [9.207, 9.438, 14.615], [0.858, 6.351, 12.823], [8.089, 6.787, 14.331], [9.306, 7.753, 15.164], [0.697, 1.119, 14.852], [5.978, 10.204, 17.265], [2.301, 1.638, 15.423], [3.086, 5.633, 12.597], [2.335, 3.203, 19.058], [7.577, 6.252, 12.139], [7.667, 6.624, 19.011], [5.296, 10.18, 13.228], [3.452, 4.974, 17.311], [2.355, 6.778, 19.055], [6.27, 3.884, 16.354], [10.064, 10.148, 19.006], [7.36, 1.291, 20.373]]}, "run_times": ["melt and quench of 2 cells with the learned potential PET-MAD, 64 runs (170 atoms): 2,502 to 6,261 s each on 4 vCPUs (AMD EPYC, Intel Xeon).", "r²SCAN relaxation, 128 runs (170 atoms): 121 to 1,230 s each on 16 vCPUs (AMD EPYC, Intel Xeon).", "HSE06 single point, 4 runs (170 atoms): 420 to 879 s each on 16 vCPUs (AMD EPYC)."]}